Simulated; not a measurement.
{"formula": "CoB", "space_group": "Pnma", "property": "relaxed structure and ground state", "method": {"name": "MS2", "program": "VASP 6.6.1", "in_general": "The crystal is relaxed with density functional theory in VASP, a plane-wave PAW code, using MS2, a meta-GGA functional, with spin. DFT starts from a learned potential's guess (PET-MAD or PET-OMat) where that lies near the starting structure, and from the starting structure too where the guess goes far. A few collinear magnetic orders are tried wherever a moment survives, and the relaxation keeps the starting symmetry unless such an order lowers it. All this is at 0 K, for perfectly ordered crystals, without zero-point energy, spin–orbit coupling, a Hubbard U or long-range dispersion forces. VASP gives the energies, forces and stresses, and our own optimiser moves the atoms and the cell, with the stress corrected for the finite cutoff. In our tests, runs on one structure settled in states up to 0.17 eV per atom apart, and volumes were up to 8% too small.", "caveats": ["In our tests on magnetic metals, MS2's runs in VASP on one structure settled in states up to 0.17 eV per atom apart."]}, "structure": {"cell": {"a": 5.181, "b": 3.025, "c": 3.887}, "sites": [["Co", "4c", 0.1777, 0.25, 0.1236], ["B", "4c", 0.033, 0.25, 0.6219]], "relaxed_in": "MS2", "starting_structure": "a measured one from the Crystallography Open Database", "before_relaxation": {"space_group": "Pnma", "cell": {"a": 5.243, "b": 3.037, "c": 3.948}, "sites": [["Co", "4c", 0.18, 0.25, 0.125], ["B", "4c", 0.037, 0.25, 0.64]]}}, "values": {"volume_Å3_per_atom": 7.61, "density_g_per_cm3": 7.6, "formation_energy_eV_per_atom": -0.197, "band_gap_eV": 0.0, "magnetic_order": "antiferromagnetic", "net_spin_moment_μB_per_formula_unit": 0.0, "largest_atomic_spin_moment_μB": 0.37}, "measured": ["Measured at an unlisted temperature: a = 5.243 Å, b = 3.037 Å and c = 3.948 Å (Wyckoff, Crystal Structures, volume 1, 1963; COD 9008945). The relaxed volume is 3.1% smaller. In the measured cell, the relaxed fractional coordinates put every atom within 0.08 Å of its measured place. One B atom's 2 nearest B in the measured crystal lie at a mean of 1.92 Å, and in the relaxed one the same atoms lie at a mean of 1.82 Å. Either the calculation or the measurement may be at fault, since published coordinates are often much less sure than the cell."], "notes_on_the_results": {"notes": ["Relaxed CoB: space group Pnma, 8 atoms in the primitive cell, 7.61 Å³ per atom, 7.60 g/cm³", "Neighbours: Co has 7 B at 2.07 to 2.13 Å and 8 Co (6 at 2.57 and 2 at 2.77 Å). B has 2 B at 1.82 Å (113° apart) and 7 Co at 2.07 to 2.13 Å.", "Formation energy: −0.197 eV per atom, from ferromagnetic fcc Co (space group Fm-3m, not its usual form) and α-rhombohedral B (space group R-3m).", "Magnetism: antiferromagnetic, with no net moment. Spins are opposed in half of the Co–Co pairs at 2.57 Å and in none at 2.77 Å. The spins form (010) layers 1.5 Å apart, two up and two down. The moments within atomic spheres, whose radii are about 0.4 of each atom's shortest bond and so grow with it, are Co ±0.37 μB. DFT often gives a metal weak moments that the real one lacks, so these may not be real.", "This is the lowest state found from 15 collinear starts. On the structure relaxed from parallel spins, rougher runs with fewer k-points give the states these energies in meV per Co, by the share of Co–Co pairs that are opposed: this order (half at 2.56 Å and none at 2.76 Å), −8.4; half at 2.56 Å and half at 2.76 Å, −6.2; 2/3 at 2.56 Å and half at 2.76 Å (0.3 μB on Co), −4.5; 1/3 at 2.56 Å and all at 2.76 Å (0.2 μB on Co), −1.8; no moments, 0. With each relaxed and with the full k-points, this state lies 10.6 meV per Co below the state without moments.", "Band gap (MS2): none, as the valence and conduction bands overlap, by at least 0.28 eV. The density of states at the Fermi level, averaged over about 0.1 eV, is 0.20 per eV per atom."]}, "run_times": {"this_calculation": ["VASP, MS2 single point, 13 runs (8 atoms): from 99 s (378 k-points, light settings) to 12 min (378 k-points, spin-polarised, light settings) on 4 vCPUs, summing to 72 min.", "VASP, MS2 single point, 10 runs (spin-polarised): from 6.2 min (8 atoms, 768 k-points) to 18 min (16 atoms, 384 k-points) on 16 vCPUs, summing to 1.9 h.", "The learned potential PET-OMat, finite-difference Hessian to precondition DFT's relaxation, 6 runs: from 8 s (8 atoms) to 9 s (16 atoms) on 4 vCPUs (Intel Xeon), summing to 50 s.", "VASP, MS2 relaxation, 6 runs: from 3.0 min (8 atoms, 300 k-points, 3 steps) to 22 min (16 atoms, 180 k-points, spin-polarised, 3 steps) on 16 vCPUs, summing to 64 min.", "VASP, MS2 relaxation (16 atoms, 384 k-points, spin-polarised, 3 steps): 31 min on 32 vCPUs (AMD EPYC).", "VASP, MS2 single point with band energies (16 atoms, 384 k-points, bands at 1,160 k-points, spin-polarised): 82 min on 32 vCPUs (AMD EPYC).", "Together these used 112 vCPU-hours."]}}